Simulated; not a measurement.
{"formula": "K2TlUSe4", "space_group": "P2/m", "property": "refractive index and optical absorption", "method": {"name": "r²SCAN+rVV10 by independent particles, moved to HSE06's gap, without excitons, local fields, phonons or spin–orbit coupling", "program": "dft", "known_error": "We have no test on magnets, and in our tests on 54 other crystals with direct gaps over 1.2 eV, it missed the refractive index measured below the gap by 3% on average."}, "notes": ["Spin–orbit coupling, which is left out, splits a partly filled f shell, and may change the gap and this spectrum markedly.", "The onsets share the error of HSE06's gap. We have no test on such magnets, and in our tests on four magnetic dioxides of actinides HSE06 missed the measured gap by 0.3 eV on average.", "The remaining notes are on the crystal's structure and ground state.", "A partly filled 5f shell has several states in r²SCAN, and a calculation can end in one that is up to 0.1 eV per atom above the lowest, with another gap and another ranking of the magnetic orders.", "The ground state's moments on uranium are the spins alone, without the orbital moments that spin–orbit coupling brings. The real moments on uranium, and their order, may be quite different, or they may vanish.", "r²SCAN puts the filled 5f levels of uranium too high and the empty ones too low, so the real gap may be much wider than r²SCAN's.", "The ground state's two gaps alone don't show whether spin–orbit coupling has inverted the bands.", "With spin–orbit coupling a gap in r²SCAN+rVV10 is usually too narrow, unless the bands are inverted, so it needn't be nearer the real one than the gap without.", "r²SCAN+rVV10 can choose the wrong magnetic order, or give one to a crystal that really has none."], "caution": "Some of these results are doubtful; see the notes after them.", "values": {"refractive_index_at_long_wavelengths": 2.58, "electronic_permittivity": 6.67, "refractive_index_at_589_nm": 2.96, "refractive_index_at_589_nm_by_polarisation": {"nearly perpendicular to the bc plane": 2.54, "along b": 3.02, "at 8° from c": 3.29}, "birefringence_at_long_wavelengths": 0.547, "birefringence_at_589_nm": 0.751, "abbe_number": null, "onset_of_direct_absorption_at_1_per_μm_eV": 1.31, "onset_above_band_gap_eV": 0.11, "onset_of_direct_absorption_at_10_per_μm_eV": 2.14, "direct_absorption_at_589_nm_per_μm": 7.4, "efficiency_of_an_ideal_solar_cell_0.5_μm_thick_by_direct_absorption_percent": 29.6}, "structure": {"cell": {"a": 7.714, "b": 4.293, "c": 7.878, "beta": 108.11}, "sites": [["K", "1a", 0, 0, 0], ["K", "1f", 0, 0.5, 0.5], ["Tl", "1e", 0.5, 0.5, 0], ["U", "1g", 0.5, 0, 0.5], ["Se", "2m", 0.2914, 0, 0.715], ["Se", "2n", 0.2952, 0.5, 0.2927]], "relaxed_in": "r²SCAN+rVV10", "starting_structure": "a calculated one from the Alexandria database"}, "ground_state": {"method": "r²SCAN+rVV10", "program": "dft", "energy_above_hull_meV_per_atom": 30, "magnetic_order": "antiferromagnetic"}, "notes_on_the_results": {"notes": ["Every transition is moved up by 0.64 eV, which makes the least direct gap 1.27 eV, as in HSE06. The band gap in HSE06 is 1.21 eV, and without phonons nothing is absorbed between the two.", "The transition across r²SCAN+rVV10's least direct gap is forbidden or nearly so: its Kane energy 2|p|²/m is under 0.01 eV. The first transition at that point whose mean Kane energy is 1 eV or more lies 2.61 eV higher.", "Some polarisation reaches 1 per μm at 1.30 eV, and at 1.41 eV all of them do, a spread of 0.12 eV. The first polarisation lies at 7° from c and the last nearly perpendicular to the bc plane, 79° apart.", "Up to 8 eV, the mean ε₂, smoothed by 0.1 eV, has peaks of 1.9 at 1.5 eV, 4.5 at 2.8 eV and 7.7 at 5.5 eV.", "Light of 589 nm lies above the direct gap, so the index there is the real part of a complex one, which we haven't tested and which can change fast with the wavelength. The mean index rises by 0.2732 from 656 to 486 nm, for an Abbe number of 7.2, which doesn't count, since the crystal absorbs at or near those wavelengths.", "Sunlight (AM1.5G) offers 39.6 mA/cm² above the band gap of 1.21 eV, of which a film 500 nm thick on a mirror, with no reflection at its front, absorbs 35.3 by direct transitions. With only the radiative loss of a perfect absorber with that gap, a film's efficiency would be 29.6%. That is as uncertain as the absorption near the edge.", "The shift exceeds the gap that it corrects, so the strength of the absorption near the edge is uncertain. Where that absorption is strong, the index is uncertain too, even at long wavelengths. In a magnet one shift for all transitions is crude, and those within an ion's own shell, which colour many such crystals, are missing. With Tl and uranium, spin–orbit coupling could lower the edge by anything from almost nothing to about 1.2 eV, and no value from this spectrum is corrected for that. If p, d or f levels of Tl and uranium form a band edge, spin–orbit coupling mixes them, which can brighten a weak or forbidden transition, though not one that parity forbids, and can shrink the spread between polarisations. r²SCAN+rVV10 misplaces the f levels of uranium, so the transitions from or to them are unreliable."]}, "run_times": {"this_property": ["HSE06 single point with band energies (16 atoms, 24 k-points, bands at 5 k-points, spin-polarised): 18 min on 16 vCPUs (Intel Xeon).", "PBEsol+U single point, 2 runs (16 atoms, 6 k-points, spin-polarised): 36 to 76 s each on 4 vCPUs (Intel Xeon).", "PBEsol+U search for the lowest filling of the orbitals (16 atoms, 6 k-points, spin-polarised, light settings): 7.0 min on 4 vCPUs (Intel Xeon).", "HSE06 single point with band energies, with its SCF unconverged, 2 runs (16 atoms, 24 k-points, bands at 5 k-points, spin-polarised): 3.2 to 8.5 min each on 32 vCPUs (Intel Xeon).", "r²SCAN+rVV10 single point with independent-particle optics, 2 runs (16 atoms, 192 k-points, spin-polarised): 2.4 min (1 k-point for the optics, 50 empty bands) and 66 min (111 empty bands, k·p interpolation between the k-points) on 16 vCPUs (Intel Xeon).", "Together these used 30 vCPU-hours."]}}